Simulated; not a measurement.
{"formula": "U2Np3TaN6", "space_group": "C2/m", "property": "band gap", "method": {"name": "HSE06, without phonons or spin–orbit coupling", "program": "dft", "known_error": "In our tests HSE06 left no gap in two magnets that are measured to have one of about 1 eV or more."}, "notes": ["The calculation keeps the crystal's symmetry, so it could miss a gap that needs orbitals or charges to order, or atoms to pair.", "The remaining notes are on the crystal's structure and ground state.", "A partly filled 5f shell has several states in r²SCAN, and a calculation can end in one that is up to 0.1 eV per atom above the lowest, with another gap and another ranking of the magnetic orders. In our tests, r²SCAN's volumes for metals with moments on uranium, plutonium or americium ran from 6% too small to 15% too large. In our tests against measurement, r²SCAN bound U₂N₃ too strongly, by 0.12 to 0.15 eV per atom, though it had UN's formation energy right.", "The ground state's moments on uranium and neptunium are the spins alone, without the orbital moments that spin–orbit coupling brings. The real moments on uranium and neptunium, and their order, may be quite different, and in many such metals they vanish.", "DFT can miss strong correlation in the 5f bands of uranium and neptunium, so the real states at the Fermi level may be quite different.", "r²SCAN can give a metal moments that are too large, or that the real one lacks, and can choose the wrong order."], "caution": "The crystal's structure or ground state is in some doubt; see the notes after the results.", "values": {"band_gap_eV": 0.0}, "structure": {"cell": {"a": 5.866, "b": 10.18, "c": 5.911, "beta": 109.33}, "sites": [["U", "4g", 0, 0.166, 0], ["Np", "2c", 0, 0, 0.5], ["Np", "4h", 0, 0.3321, 0.5], ["Ta", "2b", 0, 0.5, 0], ["N", "4i", 0.2585, 0, 0.2242], ["N", "8j", 0.2308, 0.3422, 0.2209]], "relaxed_in": "r²SCAN", "starting_structure": "a calculated one from the Alexandria database"}, "ground_state": {"method": "r²SCAN", "program": "dft", "energy_above_hull_meV_per_atom": 16, "band_gap_eV": 0.0, "band_gap_with_spin_orbit_eV": 0.0, "magnetic_order": "ferrimagnetic"}, "notes_on_the_results": {"notes": ["Neither spin has a gap at the Fermi level in HSE06.", "The remaining notes are on the crystal's structure and ground state.", "Spin–orbit coupling takes the ground state's density of states at the Fermi level from 0.51 to 0.76 per eV per atom. So large a change may come from a sharp peak, and is then unreliable."]}, "run_times": {"this_property": ["HSE06 single point with band energies (12 atoms, 100 k-points, bands at 10 k-points, spin-polarised): 15 min on 16 vCPUs (Intel Xeon).", "PBEsol+U single point, with its SCF unconverged (12 atoms, 3×3×3 k-mesh, spin-polarised): 65 s on 4 vCPUs (Intel Xeon).", "PBEsol+U single point, 3 runs (12 atoms, 3×3×3 k-mesh, spin-polarised): 43 s to 5.1 min each on 4 vCPUs (Intel Xeon), summing to 6.5 min.", "PBEsol+U search for the lowest filling of the orbitals (12 atoms, 3×3×3 k-mesh, spin-polarised, light settings): 4.0 min on 4 vCPUs (Intel Xeon).", "HSE06 single point with band energies, with its SCF unconverged, 4 runs (12 atoms, 100 k-points, bands at 10 k-points, spin-polarised): 4.5 to 5.5 min each on 16 vCPUs (Intel Xeon), summing to 20 min.", "Together these used 10 vCPU-hours."]}}